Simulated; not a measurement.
{"formula": "MgPd2In", "space_group": "P4/mmm", "property": "orbital make-up of the electronic states", "method": {"name": "r²SCAN, with Löwdin's projections of the states", "program": "our DFT code", "known_error": "In our tests on 61 crystals, our DFT code and VASP agreed within 0.05 eV on a centre and 1 point on a share nine times in ten, but another choice of orbitals often changes a share by 10 to 60% of itself, and typically moves a centre by 0.1 eV, or by 0.3 for an early metal's d and 0.7 for a metal's p."}, "notes": ["Our DFT code projects the states on free atoms' orbitals, made orthogonal by Löwdin's method, and our own script averages over energy, so counts and shares are approximate.", "A shell's centre is the mean energy of the middle 80% of its filled states, over all its element's atoms, and its marks are the means around their 10% and 90% points. Its count includes its share of the bonds, so a formally empty shell has one too.", "Energies are from the Fermi level, and states are counted down to −12 eV, or −17 for In 5s and In 5p. A shell may have gaps between its marks, so its centre is a mean and needn't be a level. Weight in a distant band can pull a mark far out, and the centre too.", "Densities of states are of both spins, and are converged to about 5%, except beside narrow peaks and in dips. Those at the Fermi level are averaged over about 0.1 eV, so beside a steep edge they take in its tail.", "The rest of the states lies in shells that aren't named, such as most elements' outer s, or in no orbital, as between the atoms. Most metals' empty p shells aren't projected on, so their neighbours' counts and shares take in part of that weight.", "These states are calculated without spin–orbit coupling, which would split In 5p."], "values": {"filled_shells": {"Pd 4d": {"electrons_per_atom": 9.5, "centre_eV": -3.23, "lower_mark_eV": -4.6, "upper_mark_eV": -2.0}, "In 5s": {"electrons_per_atom": 1.1, "centre_eV": -6.54, "lower_mark_eV": -8.9, "upper_mark_eV": -2.0}, "In 5p": {"electrons_per_atom": 2.3, "centre_eV": -3.66, "lower_mark_eV": -7.1, "upper_mark_eV": -0.5}}, "states_at_the_fermi_level_per_eV_per_atom": 0.36, "mean_states_per_eV_per_atom_in_ranges_from_the_fermi_level": {"−1.5 to 0 eV": 0.32, "−0.3 to 0 eV": 0.39, "0 to 0.3 eV": 0.33, "0 to 1.5 eV": 0.29}, "shares_at_the_fermi_level_percent": {"Pd 4d": 32, "In 5p": 29, "In 5s": 6, "the rest": 34}, "states_at_the_fermi_level_per_eV_per_atom_of_its_element": {"Pd 4d": 0.23, "In 5s": 0.092, "In 5p": 0.42}}, "structure": {"cell": {"a": 3.249, "c": 6.306}, "sites": [["Mg", "1a", 0, 0, 0], ["Pd", "2h", 0.5, 0.5, 0.2472], ["In", "1b", 0, 0, 0.5]], "relaxed_in": "r²SCAN", "starting_structure": "a calculated one from the Open Quantum Materials Database"}, "ground_state": {"method": "r²SCAN", "program": "our DFT code", "energy_above_hull_meV_per_atom": 42, "magnetic_order": "none"}, "notes_on_the_results": {"notes": ["Within 1.5 eV of the Fermi level the density of states, per eV and atom and averaged over about 0.1 eV, is highest (0.47) at −0.50 eV. Within 1.5 eV of the Fermi level it is lowest (0.18) at −1.30 eV.", "The remaining notes are on the crystal's structure and ground state.", "The crystal lies 42 meV per atom above another structure of this formula, one from the Materials Project in space group Fm-3m."]}, "run_times": {"this_property": ["Our DFT code, r²SCAN single point with density of states (4 atoms, 726 k-points, 4,400-point k-mesh for the density of states): 17 s on 4 vCPUs (Intel Xeon)."]}}